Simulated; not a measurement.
{"formula": "EuPt2Si2", "space_group": "P4/nmm", "property": "plasma frequency and Fermi velocity", "method": {"name": "r²SCAN", "program": "The DFT code and BoltzTraP2 26.3.1", "known_error": "In our tests on 28 metals, its plasma frequencies missed the measured ones by 13% in the median and were mostly too high, most of all in the magnets Fe and FeSn, at 1.7 and 2.6 times the measured."}, "notes": ["BoltzTraP2 interpolated the bands from 1771 irreducible k-points. The sums over the Fermi surface are at 300 K, without spin–orbit coupling, averaged over magnetic domains. The plasma frequency is Drude's, unscreened. All electrons are taken to have one mean free path λ, which isn't calculated. Correlations that make electrons heavier are left out.", "These are the figures of the magnetic order that is given, and can change much with that order.", "The remaining notes are on the crystal's structure and ground state.", "r²SCAN puts Eu's filled 4f levels too high, which narrows the gap of a compound of divalent Eu or closes it, and its volume can be 5% too small. It also binds trivalent Eu too weakly, by about 0.6 eV for each Eu atom beyond its usual error, in our test against measurement.", "r²SCAN can choose the wrong magnetic order in a metal."], "caution": "The crystal's structure or ground state is in some doubt; see the notes after the results.", "structure": {"origin_choice": 2, "cell": {"a": 4.241, "c": 9.887}, "sites": [["Eu", "2c", 0.25, 0.25, 0.2556], ["Pt", "2a", 0.75, 0.25, 0], ["Pt", "2c", 0.25, 0.25, 0.6232], ["Si", "2b", 0.75, 0.25, 0.5], ["Si", "2c", 0.25, 0.25, 0.8695]], "relaxed_in": "r²SCAN", "starting_structure": "a calculated one from the Open Quantum Materials Database"}, "values": {"plasma_frequency_eV": 3.66, "rms_fermi_velocity_1e5_m_per_s": 3.77, "resistivity_times_mean_free_path_1e-16_ohm_m2": 15.3, "lowest_plasma_frequency_eV": 2.14, "highest_plasma_frequency_eV": 4.22, "resistivity_times_mean_free_path_along_best_axis_1e-16_ohm_m2": 12.1, "resistivity_times_mean_free_path_along_worst_axis_1e-16_ohm_m2": 32.4}, "ground_state": {"method": "r²SCAN", "program": "dft", "energy_above_hull_meV_per_atom": 0, "magnetic_order": "antiferromagnetic"}, "notes_on_the_results": {"notes": ["The plasma frequency is 4.22 eV in the ab plane and 2.14 along c, with a root mean square of 3.66. On their own k-mesh, these sums have 0.64 states per eV and atom at the Fermi level.", "The resistivity times λ is 12.1 × 10⁻¹⁶ Ω m² in the ab plane and 32.4 along c, with a harmonic mean of 15.3.", "The remaining notes are on the crystal's structure and ground state.", "Spin–orbit coupling takes the ground state's density of states at the Fermi level from 0.68 to 0.96 per eV per atom. So large a change may come from a sharp peak, and is then unreliable."]}, "run_times": {"this_property": ["r²SCAN single point with band energies, 14 runs (20 atoms, 256 k-points, spin-polarised): from 40 s (bands at 50 k-points) to 2.1 min (bands at 320 k-points) on 16 vCPUs (AMD EPYC), summing to 22 min.", "BoltzTraP2, band interpolation and Boltzmann transport, 5 runs (20 atoms): from 6 s (42 bands, 50 irreducible k-points) to 38 s (44 bands, 1,771 irreducible k-points) on 4 vCPUs (AMD EPYC), summing to 79 s.", "Together these used 5.9 vCPU-hours."]}}